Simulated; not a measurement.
{"formula": "C8H14Cu2N6O5", "space_group": "C2/c", "property": "band gap", "method": {"name": "HSE06, without phonons or spin–orbit coupling", "program": "dft", "known_error": "In our tests on nine magnetic oxides of copper, HSE06's gap was always wider than the measured one, by 1.4 eV on average."}, "notes": ["Whether the gap is direct is judged in the zone of the magnetic cell, which is twice as large as the crystal's primitive cell and folds its bands.", "Excitations within a partly filled d shell can absorb light far below this gap.", "The remaining notes are on the crystal's structure and ground state.", "r²SCAN binds monovalent Cu in oxides too weakly against divalent Cu and the metal, by about 0.1 eV for each Cu atom in our test against measurement. So it makes Cu₂O unstable against CuO and Cu, though the real one is stable.", "r²SCAN+rVV10 can choose the wrong magnetic order, or give one to a crystal that really has none."], "values": {"band_gap_eV": 3.88, "gap_type": "indirect, but nearly direct", "least_direct_gap_eV": 3.9, "sizes_of_the_largest_moments_within_atomic_spheres_μB": {"Cu": 0.69}}, "structure": {"cell": {"a": 12.894, "b": 6.255, "c": 16.031, "beta": 107.61}, "sites": [["Cu", "8f", 0.0522, 0.2342, 0.0154], ["C", "8f", 0.1077, 0.4054, 0.1888], ["C", "8f", 0.1845, 0.1937, 0.5769], ["C", "8f", 0.2141, 0.3215, 0.1781], ["C", "8f", 0.2271, 0.2295, 0.9514], ["O", "4e", 0, 0.9338, 0.25], ["O", "8f", 0.1239, 0.2241, 0.9167], ["O", "8f", 0.219, 0.2855, 0.399], ["N", "8f", 0.0164, 0.2891, 0.1273], ["N", "8f", 0.0888, 0.164, 0.5572], ["N", "8f", 0.1971, 0.2961, 0.0854], ["H", "8f", 0.0067, 0.144, 0.1533], ["H", "8f", 0.0415, 0.1566, 0.7979], ["H", "8f", 0.0554, 0.3683, 0.3839], ["H", "8f", 0.0979, 0.4256, 0.6716], ["H", "8f", 0.1075, 0.3849, 0.2564], ["H", "8f", 0.2175, 0.0721, 0.7921], ["H", "8f", 0.2333, 0.1651, 0.2098]], "relaxed_in": "r²SCAN+rVV10", "starting_structure": "a measured one from the Crystallography Open Database"}, "ground_state": {"method": "r²SCAN+rVV10", "program": "dft", "energy_above_hull_meV_per_atom": 168, "band_gap_eV": 1.74, "magnetic_order": "antiferromagnetic"}, "notes_on_the_results": {"notes": ["The remaining notes are on the crystal's structure and ground state.", "Its volume ends 10% smaller and its cell's b ends 9% shorter than in the measured structure from which it began. The calculation leaves out thermal and zero-point expansion."]}, "run_times": {"this_property": ["HSE06 single point with band energies (140 atoms, 4 k-points, bands at 3 k-points, spin-polarised): 3.6 min on 32 vCPUs (Intel Xeon)."]}}